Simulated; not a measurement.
{"formula": "ScIr", "space_group": "Pm-3m", "property": "relaxed structure and ground state", "method": {"name": "PBE", "program": "dft", "in_general": "The crystal is relaxed with density functional theory in a plane-wave PAW code, using PBE, a GGA functional, with spin. DFT starts from a learned potential's guess (PET-MAD or PET-OMat) where that lies near the starting structure, and from the starting structure too where the guess goes far. A few collinear magnetic orders are tried wherever a moment survives, and the relaxation keeps the starting symmetry unless such an order lowers it. All this is at 0 K, for perfectly ordered crystals, without zero-point energy, spin–orbit coupling, a Hubbard U or long-range dispersion forces."}, "structure": {"cell": {"a": 3.229}, "sites": [["Sc", "1a", 0, 0, 0], ["Ir", "1b", 0.5, 0.5, 0.5]], "relaxed_in": "PBE", "starting_structure": "a measured one from the Crystallography Open Database", "before_relaxation": {"space_group": "Pm-3m", "cell": {"a": 3.206}, "sites": [["Sc", "1a", 0, 0, 0], ["Ir", "1b", 0.5, 0.5, 0.5]]}}, "values": {"volume_Å3_per_atom": 16.83, "density_g_per_cm3": 11.7, "formation_energy_eV_per_atom": -1.019, "band_gap_eV": 0.0, "magnetic_order": "none"}, "measured": ["Measured at an unlisted temperature: a = 3.206 Å (Transactions of the Metallurgical Society of AIME 224, 1082, 1962; COD 1537629). The relaxed volume is 2.2% larger."], "notes_on_the_results": {"notes": ["Relaxed ScIr: space group Pm-3m, 2 atoms in the primitive cell, 16.83 Å³ per atom, 11.70 g/cm³", "Neighbours: Sc has 8 Ir at 2.80 Å and 6 Sc at 3.23 Å. Ir has 8 Sc at 2.80 Å and 6 Ir at 3.23 Å.", "Formation energy: −1.019 eV per atom, from hcp Sc (space group P6_3/mmc) and fcc Ir (space group Fm-3m).", "Magnetism: no moments. No lower state came from starting with parallel spins.", "Band gap (PBE): none, as the valence and conduction bands overlap, by at least 0.58 eV. The density of states at the Fermi level, averaged over about 0.1 eV, is 0.24 per eV per atom."]}, "run_times": {"this_calculation": ["PBE single point, 4 runs (2 atoms): from 1 s (1,458 k-points, light settings) to 3 s (1,458 k-points, spin-polarised, light settings) on 4 vCPUs, summing to 9 s.", "PBE relaxation, 2 runs (2 atoms): 5 s (6,912 k-points, 2 steps) and 6 s (2,916 k-points, 5 steps) on 4 vCPUs.", "PBE single point with band energies, 4 runs (2 atoms, 1,372 k-points): from 1 s (bands at 12 k-points) to 4 s (bands at 653 k-points) on 4 vCPUs, summing to 8 s.", "Together these used 1.9 vCPU-minutes."]}}